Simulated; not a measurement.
{"formula": "LiLa(CN2)2", "space_group": "P2_1/m", "property": "Bader charges", "method": {"name": "r²SCAN, with Bader's analysis of the density", "program": "our DFT code", "known_error": "In our tests on over 100 crystals, our DFT code's and VASP's mean charges of an element differed by 0.01 e in the median, and by about 0.3 e at most, in perchlorates, where our DFT code's match a calculation with all the electrons."}, "notes": ["Sites are numbered by element in the order of the structure's list, and are given only where an element's atoms differ by 0.05 e or more.", "A Bader charge is not an oxidation state: in a salt it's usually smaller, and in an alloy it also counts how the atoms share the space.", "Our own script averages the atoms' charges, and gives any maximum of the density on a bond between two like atoms of a non-metal or metalloid to those atoms.", "The remaining notes are on the crystal's structure and ground state.", "The gap in r²SCAN is typically 20 to 30% too narrow, by our tests."], "structure": {"cell": {"a": 5.428, "b": 3.783, "c": 10.151, "beta": 101.09}, "sites": [["Li", "2e", 0.0952, 0.25, 0.3549], ["La", "2e", 0.5189, 0.25, 0.8062], ["C", "2e", 0.7201, 0.25, 0.4727], ["C", "2e", 0.9253, 0.25, 0.11], ["N", "2e", 0.1494, 0.25, 0.1597], ["N", "2e", 0.6982, 0.25, 0.066], ["N", "2e", 0.7061, 0.25, 0.3493], ["N", "2e", 0.7461, 0.25, 0.5945]], "relaxed_in": "r²SCAN", "starting_structure": "a calculated one from the Materials Project"}, "values": {"mean_charges_e": {"Li": 0.89, "La": 2.18, "C": 1.72, "N": -1.63}, "charges_of_unlike_sites_e": {"N1": -1.64, "N2": -1.59, "N3": -1.65, "N4": -1.65}, "mean_basin_volumes_Å3": {"Li": 3.3, "La": 18.9, "C": 6.6, "N": 16.7}}, "ground_state": {"method": "r²SCAN", "program": "our DFT code", "energy_above_hull_meV_per_atom": 0, "magnetic_order": "none"}, "run_times": {"this_property": ["Our DFT code, r²SCAN single point with Bader charges (16 atoms, 180 k-points): 5 s on 16 vCPUs (AMD EPYC)."]}}